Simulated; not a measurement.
{"formula": "Pd2ZrAl", "space_group": "Fm-3m", "property": "an error bar on a formation energy", "method": {"name": "BEEF-vdW's ensemble, starting from the crystal as relaxed in r²SCAN", "program": "VASP 6.6.1", "settings": {"compare": "elements"}, "run_in": "BEEF-vdW", "as_run": ["Energies in BEEF-vdW, by VASP. Each spread is one standard deviation over its ensemble of functionals, with the structures and densities held.", "The crystal was relaxed again in BEEF-vdW, without spin, as its ground state had no moments, and its volume grew by 3.0%."], "by_quantity": ["formation energy: BEEF-vdW, with its ensemble's spread"], "in_general": "The crystal, its elements and competing phases are relaxed in BEEF-vdW, which has an ensemble of variants (Wellendorff et al., 2012). All variants are GGAs with the same dispersion, so their spread misses shared errors. Of our 124 nonmagnetic compounds, 65% had a measured enthalpy within one spread. BEEF-vdW's formation enthalpies averaged 0.18 eV per atom too shallow for insulators, 0.12 for carbides, nitrides and borides, and about right for intermetallics. VASP gives the energies, their parts, forces and stresses, and ASE makes the ensemble's members from the parts. Our own scripts step the structures to their minima, take differences between phases, and work out the members' spread and shares."}, "notes": ["Energies in BEEF-vdW, by VASP. Each spread is one standard deviation over its ensemble of functionals, with the structures and densities held.", "It wasn't set against any competing phase."], "structure": {"cell": {"a": 6.423}, "sites": [["Pd", "8c", 0.25, 0.25, 0.25], ["Zr", "4a", 0, 0, 0], ["Al", "4b", 0.5, 0.5, 0.5]], "relaxed_in": "r²SCAN", "starting_structure": "a calculated one from the Materials Project"}, "values": {"formation_energy_in_BEEF-vdW_in_eV_per_atom": -0.774, "spread_of_the_formation_energy_over_BEEF-vdW's_ensemble_in_eV_per_atom": 0.084}, "notes_on_the_results": {"notes": ["The crystal was relaxed again in BEEF-vdW, without spin, as its ground state had no moments, and its volume grew by 3.0%.", "Formation energy: −0.774 eV per atom, with a spread of 0.084, from fcc Pd (space group Fm-3m, ferromagnetic in BEEF-vdW, unlike the real metal), hcp Zr (space group P6_3/mmc) and fcc Al (space group Fm-3m)."], "on_the_method": {"uncertainty_of_the_calculation": {"formation energy": "0.08 eV per atom"}}}, "run_times": {"this_calculation": ["VASP, BEEF-vdW single point (4 atoms, 4×4×4 k-mesh, light settings): 16 s on 16 vCPUs (AMD EPYC).", "The learned potential PET-OMat, finite-difference Hessian to precondition DFT's relaxation, 2 runs (4 atoms): 9 to 11 s each on 4 vCPUs (Intel Xeon).", "VASP, BEEF-vdW relaxation, 2 runs (4 atoms, 3 steps): 53 s (7×7×7 k-mesh) and 2.8 min (12×12×12 k-mesh) on 16 vCPUs.", "VASP, BEEF-vdW single point with its error ensemble, 4 runs: from 16 s (1 atom, 19×19×19 k-mesh) to 48 s (1 atom, 19×19×19 k-mesh, spin-polarised) on 16 vCPUs (AMD EPYC), summing to 2.1 min.", "Together these used 98 vCPU-minutes."]}}